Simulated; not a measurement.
{"material": "amorphous Sn₆₆In₁₆Si₁₂Zn₆ oxide", "family": "amorphous oxide semiconductors", "design": {"base": "Sn", "second": "Zn", "second_percent": 6, "third": "In", "third_percent": 16, "fourth": "Si", "fourth_percent": 12}, "nominal_atomic_percent": {"In": 5.59, "O": 65.03, "Si": 4.2, "Sn": 23.08, "Zn": 2.1}, "method": "One cell of this glass, which learned potentials quenched from the melt and DFT then relaxed. One cell's values scatter about the glass's. Springs kept the hot anions from pairing. So fast a quench leaves more disorder than a real glass has, and the composition may really crystallise or unmix. VASP then calculated the cells in r²SCAN+rVV10 at one k-point, without spin. A cell counts as relaxed if no force is over 0.15 eV/Å. A learned potential proposes how the ions follow a strain or a field, and directions in which it slides are pinned. That can leave one cell's modulus a fifth too high. The moduli are Voigt's averages, an upper bound. Neighbours are counted within 1.32 times the cation's usual distance to its three nearest anions, and their means are over the cations. The mean bond length averages each kind of bond's median. The formation energy is from the elements' crystals and molecules, whose runs had their own cutoff and k-meshes, with no correction. The electrons' responses are plain r²SCAN's. The spectrum is of independent electrons on a finer mesh, with the empty bands raised by HSE06's shift. Tauc's line is fitted where α is 30,000 to 200,000 per cm, and no gap is given where it ends well below the cells' lowest transitions. The index is at 633 nm, from ε∞ in a finite field, with that spectrum's dispersion.", "check_against_measurements": {"summary": "Against measurements on dense films and bulk glasses of oxides and oxynitrides, this method's mean error, and its root-mean-square error in a change, were: density 1% low and 5% (45 cases); Young's modulus 18% low and 21% (29 cases); index 1% high and 3% (34 cases); dielectric constant κ 3% low and 37% (76 cases); Tauc gap 13% low and 23% (31 cases, and 1 with no value). Over amorphous materials of all sorts, they were 1% high and 2% for 50 bond lengths, and 1% high and 13% for 53 coordination numbers. No formation energy or thermal conductivity was compared.", "properties": {"density": {"bar": "met", "least_change_taken_as_resolved": "12%"}, "Young's modulus": {"bar": "missed, with an error in a change of 21% (23% among films), against a bar of 11% and 64% for predicting no change", "least_change_taken_as_resolved": "26%"}, "refractive index": {"bar": "missed, with an error in a change of 4.1% among films, against a bar of 3.5% and 19% for predicting no change", "least_change_taken_as_resolved": "7%"}, "dielectric constant κ": {"bar": "missed, with an error in a change of 37% (45% among films), against a bar of 15% and 90% for predicting no change", "least_change_taken_as_resolved": "57%"}, "mean bond length": {"bar": "missed, with an error in a change of 2.7% among films, against a bar of 2% and 22% for predicting no change", "least_change_taken_as_resolved": "4%"}, "mean coordination number": {"bar": "missed, with an error in a change of 13% (15% among films), against a bar of 10% and 69% for predicting no change", "least_change_taken_as_resolved": "17%"}}}, "atoms_in_the_cell": {"In": 6, "O": 65, "Si": 4, "Sn": 23, "Zn": 2}, "density_g_per_cm3": 6.194, "youngs_modulus_gpa": 125.817, "mean_coordination": 5.6, "mean_bond_length_angstrom": 2.052, "formation_energy_ev_per_atom": -1.874, "bulk_modulus_gpa": 113.811, "shear_modulus_gpa": 47.812, "failures": [], "structure_from_the_learned_potential": {"cubic_cell_side_angstrom": 10.829, "positions_angstrom": {"In": [[10.686, 5.773, 1.725], [6.168, 8.346, 9.189], [1.75, 10.618, 5.348], [4.554, 2.237, 5.686], [0.433, 6.206, 5.915], [8.819, 2.473, 0.428]], "O": [[1.52, 7.202, 1.891], [5.063, 6.202, 0.855], [5.27, 7.065, 6.086], [0.428, 7.756, 4.457], [7.216, 4.787, 2.576], [1.773, 9.986, 0.419], [9.0, 4.258, 8.406], [1.827, 9.977, 3.289], [8.237, 7.847, 9.874], [6.644, 7.102, 3.679], [7.624, 7.26, 1.475], [9.352, 6.28, 3.18], [4.419, 0.563, 1.438], [7.782, 4.561, 0.018], [3.731, 3.913, 0.338], [6.406, 2.339, 0.003], [5.301, 4.014, 9.222], [2.503, 6.362, 5.346], [1.691, 1.73, 1.392], [7.77, 10.234, 10.731], [2.93, 8.846, 5.373], [2.024, 10.515, 8.23], [5.07, 4.189, 5.111], [8.812, 8.228, 4.959], [0.066, 8.636, 9.534], [6.588, 6.298, 8.614], [9.892, 6.805, 7.776], [1.001, 4.703, 3.902], [10.316, 0.525, 0.301], [10.618, 4.253, 6.242], [6.489, 9.946, 2.523], [1.331, 4.673, 8.481], [2.867, 2.81, 3.457], [5.286, 3.308, 2.204], [9.955, 9.288, 2.559], [9.928, 3.65, 1.698], [2.633, 6.262, 10.085], [3.91, 8.483, 2.418], [5.864, 1.343, 4.144], [1.55, 7.405, 7.494], [0.64, 1.581, 5.877], [7.583, 5.767, 5.986], [2.87, 2.445, 8.508], [5.213, 0.501, 9.6], [3.61, 5.98, 3.113], [8.161, 0.128, 4.353], [6.0, 9.596, 5.055], [10.699, 1.397, 3.231], [2.761, 3.5, 6.11], [4.406, 8.924, 8.084], [0.069, 1.926, 8.708], [7.686, 1.6, 1.994], [3.938, 5.674, 7.703], [7.463, 8.794, 7.423], [8.929, 1.838, 6.796], [6.73, 3.475, 7.126], [1.509, 4.535, 1.286], [10.523, 10.139, 5.109], [8.273, 1.751, 9.278], [10.246, 6.052, 10.492], [9.801, 10.583, 8.238], [5.536, 1.232, 7.243], [5.334, 8.978, 0.225], [8.499, 3.039, 4.621], [3.413, 0.605, 6.13]], "Si": [[6.62, 10.666, 4.041], [7.809, 6.266, 2.82], [9.449, 1.358, 8.243], [10.048, 8.851, 4.181]], "Sn": [[9.245, 8.646, 8.316], [2.39, 7.881, 3.648], [0.801, 3.132, 2.653], [5.739, 7.945, 1.958], [5.788, 5.272, 6.956], [6.268, 2.229, 8.798], [0.7, 10.601, 9.65], [0.808, 6.626, 9.17], [8.615, 4.043, 6.471], [6.99, 7.938, 5.59], [2.988, 5.892, 1.21], [5.857, 4.338, 0.478], [3.955, 0.142, 8.038], [1.212, 2.962, 7.279], [8.439, 5.818, 9.43], [3.442, 7.558, 6.848], [6.287, 0.344, 0.724], [6.952, 2.932, 3.317], [3.043, 4.618, 4.472], [3.592, 2.318, 1.653], [3.25, 4.353, 9.119], [9.656, 1.229, 4.961], [0.607, 10.776, 1.926]], "Zn": [[3.547, 9.68, 0.905], [8.642, 8.948, 0.973]]}}, "structure_relaxed_by_dft": {"cubic_cell_side_angstrom": 10.803, "positions_angstrom": {"In": [[10.689, 5.816, 1.746], [6.276, 8.659, 9.27], [1.787, 10.681, 5.376], [4.752, 2.216, 5.837], [0.564, 6.0, 5.63], [8.613, 2.715, 0.487]], "O": [[1.587, 7.187, 1.957], [5.041, 6.266, 0.729], [5.316, 7.006, 6.211], [0.466, 7.741, 4.436], [7.093, 4.791, 2.534], [1.775, 9.89, 0.446], [8.427, 4.273, 8.411], [1.861, 10.012, 3.312], [8.44, 8.027, 9.859], [6.685, 7.108, 3.66], [7.64, 7.258, 1.417], [9.314, 6.207, 3.201], [4.332, 0.557, 1.567], [7.777, 4.706, 0.11], [3.681, 3.889, 0.219], [6.456, 2.452, 10.772], [5.375, 4.113, 9.17], [2.711, 6.381, 5.108], [1.52, 1.69, 1.238], [7.41, 10.233, 10.531], [2.906, 8.9, 5.457], [1.987, 10.541, 8.165], [5.188, 3.856, 4.661], [8.898, 8.134, 5.152], [0.243, 8.517, 9.241], [6.587, 6.531, 8.892], [9.782, 6.636, 7.856], [1.016, 4.683, 3.932], [10.132, 10.794, 0.317], [10.533, 4.229, 6.344], [6.509, 9.934, 2.486], [1.312, 4.545, 8.502], [2.71, 2.726, 3.324], [5.183, 3.2, 2.037], [9.916, 9.254, 2.644], [9.878, 3.703, 1.723], [2.594, 6.25, 10.014], [3.96, 8.412, 2.525], [5.841, 1.239, 4.176], [1.534, 7.125, 7.28], [0.646, 1.655, 5.776], [7.537, 5.777, 6.124], [2.968, 2.439, 8.39], [4.953, 0.772, 9.729], [3.845, 5.645, 2.89], [8.161, 0.013, 4.403], [5.974, 9.477, 5.001], [10.597, 1.38, 3.188], [2.867, 3.564, 6.051], [4.401, 8.947, 8.113], [0.123, 1.913, 8.682], [7.558, 1.687, 2.053], [3.925, 5.654, 7.691], [7.467, 8.799, 7.398], [8.907, 1.837, 6.816], [6.448, 3.434, 6.96], [1.503, 4.531, 1.306], [10.528, 10.134, 5.168], [8.319, 1.759, 9.319], [10.287, 5.999, 10.486], [9.792, 10.538, 8.239], [5.718, 1.006, 7.32], [5.197, 8.959, 0.256], [8.38, 3.019, 4.624], [3.442, 0.703, 6.187]], "Si": [[6.61, 10.584, 4.036], [7.788, 6.248, 2.749], [9.468, 1.345, 8.259], [10.032, 8.834, 4.257]], "Sn": [[9.31, 8.582, 8.113], [2.409, 7.966, 3.697], [0.752, 3.109, 2.63], [5.775, 7.951, 1.914], [5.912, 5.391, 7.392], [6.308, 2.243, 8.77], [0.717, 10.439, 9.628], [0.806, 6.512, 9.041], [8.518, 4.009, 6.446], [6.99, 7.871, 5.586], [2.985, 5.901, 1.157], [5.832, 4.421, 0.519], [3.937, 0.171, 8.085], [1.277, 2.927, 7.212], [8.47, 5.945, 9.505], [3.468, 7.542, 6.828], [6.199, 0.497, 0.832], [6.665, 3.008, 3.429], [3.179, 4.509, 4.322], [3.446, 2.3, 1.506], [3.251, 4.336, 9.069], [9.584, 1.236, 4.941], [0.568, 10.687, 1.944]], "Zn": [[3.524, 9.629, 0.998], [8.754, 9.189, 0.726]]}}, "run_times": ["melt and quench on the learned potential PET-MAD-S 1.6 (with VASP's single points, to correct its pressure), 6 runs (98 to 100 atoms): 2,068 to 5,319 s each on 16 vCPUs (AMD EPYC, Intel Xeon).", "r²SCAN+rVV10 relaxation in VASP, 6 runs (98 to 100 atoms): 649 to 2,091 s each on 16 vCPUs (AMD EPYC, Intel Xeon).", "r²SCAN response to a field in VASP, 4 runs (98 to 100 atoms): 2,314 to 7,677 s each on 16 vCPUs (AMD EPYC).", "r²SCAN+rVV10 force constants in VASP, 4 runs (98 to 100 atoms): 1,908 to 2,323 s each on 16 vCPUs (AMD EPYC).", "r²SCAN+rVV10 elastic constants in VASP, 6 runs (98 to 100 atoms): 2,484 to 3,132 s each on 16 vCPUs (AMD EPYC).", "HSE06 levels in VASP, 4 runs (98 to 100 atoms): 219 to 407 s each on 16 vCPUs (AMD EPYC).", "r²SCAN optical spectrum in VASP, 4 runs (98 to 100 atoms): 1,583 to 2,595 s each on 16 vCPUs (AMD EPYC, Intel Xeon)."]}